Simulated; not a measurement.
{"step": "C2H6* → C2H5* + H*", "face": "Rh(111)", "about": "Part of a network of reactions for the thermal atomic layer deposition of Rh on itself. The slab was cut from the crystal at rev-vdW-DF2's lattice (a = 3.811 Å), and is 6.6 Å thick, with its lowest 50% of atoms held. In rev-vdW-DF2's tests of this slab with Cl, CO and an adatom, a finer k-mesh than the energies' moved an energy of adsorption by up to 0.01 eV (0.6%), a wider cell (where the site was the same) by 0.04 eV (2.1%), and more held layers by 0.06 eV (3.0%), where the percentages are of those energies' mean size. The clean slab has no moment in rev-vdW-DF2, but r²SCAN+rVV10 has a magnetic state that is 3 meV an atom lower, which isn't used.", "method": "Plane-wave PAW DFT in our DFT code. rev-vdW-DF2 made the structures and vibrations, from starts that learned potentials proposed, and r²SCAN+rVV10, optB88-vdW and RPBE are single points on those structures. optB88-vdW is close kin to rev-vdW-DF2, so their agreement shows little, and RPBE has no dispersion, so it binds large fragments too weakly. A star marks what is adsorbed. Each fragment is alone in its cell on a clean face, where a film that grows is crowded and rough. Energies are electronic, with no zero-point energy unless they say so. The slab is Rh64, with its lowest 32 atoms held, in a cell of 1.01 nm² by 25 Å, with a dipole correction. Its k-mesh is 2×2 shifted for structures and 3×3 shifted for energies, which are extrapolated from a Gaussian smearing of 0.2 eV. Each energy had a search for lower electronic states. rev-vdW-DF2's also tested for a magnet, and the other methods have spin only where it found one. Wavenumbers are with the slab held still, so by the reduced mass the stretch of a bond to one of its atoms is too low, by up to about half where that atom is much the lighter. Reactants and products are each at their lowest found, and apart, from runs that aren't among those timed here. Free molecules and solids were relaxed in rev-vdW-DF2 too, in cells and meshes of their own, and each method has one cutoff for them and the slab. Atoms count as bonded within 1.22 times the sum of their covalent radii plus 0.1 Å, and hollows of different stacking aren't told apart.", "search": "The learned potential PET-MAD began 18 scans and 40 guesses with the bonds half made, and refined the lowest, which it also tried at 24 other places. Another learned potential climbed from 32 copies of the lowest tops. DFT tried 2 of the lowest paths, and a lower one may exist. Moves between sites and conformers are taken to be faster than the step. One calculator jumped between all these structures, which is the likely cause of any warning on its trajectory's energy.", "known_errors": ["Against 15 barriers of small molecules on Ru, Rh, Ir and NiAl, derived from measurements (three are those of functionals that match molecular beams, one of them RPBE), the mean absolute error was 0.41 eV (46% of the mean size) in rev-vdW-DF2, 0.50 (55%) in r²SCAN+rVV10, 0.35 (39%) in optB88-vdW and 0.16 (18%) in RPBE. On average rev-vdW-DF2 put the 7 from the gas 0.56 eV (77%) too low, the 5 splittings on the surface 0.29 eV (31%) too low and the 3 recombinations 0.28 eV (22%) too high. In rev-vdW-DF2, 29 differences between them of over 0.2 eV (0.87 on average) were 58% off, and 86% had the right sign. So rev-vdW-DF2 missed our pass mark (0.2 eV and 25%, with differences under 50% off and 85% right in sign). RPBE met it. Trends between faces are barely tested. No measured case had a halogen, a precursor or a large ligand, or was on Mo or a silicide.", "A random 162 steps were searched again on PET-MAD alone, about three times as hard and from another seed. In rev-vdW-DF2 its top was over 0.1 eV lower (about 14% of a typical barrier) in 24, and that much higher in 11. Only 10 of the lower ones were converged saddles that lead to the products, and those were at most 0.5 eV lower.", "As a test of the program alone, VASP made r²SCAN+rVV10 single points on the same structures for 1099 steps of smaller fragments without spin. Its barriers differed from our DFT code's by a mean 0.004 eV (0.6% of their mean size), and by at most 0.03."], "outcome": "The top is a saddle that was converged on DFT's forces, with a negative curvature along its mode. DFT relaxations from its two sides gave the structures before and after it. Those could stop at 0.05 eV/Å, so either may be a shelf and no true minimum.", "top_above_the_reactants_eV": {"rev-vdW-DF2": 0.57, "r²SCAN+rVV10": 0.54, "optB88-vdW": 0.68, "RPBE": 0.85, "range": "0.31 eV, 47% of their mean size (0.14 eV without RPBE)"}, "top_above_the_free_molecule_eV": {"rev-vdW-DF2": 0.29, "r²SCAN+rVV10": 0.14, "optB88-vdW": 0.33, "RPBE": 1.07, "range": "0.93 eV, 203% of their mean size (0.19 eV without RPBE)", "signs": "agree"}, "reaction_energy_eV": {"rev-vdW-DF2": 0.0, "r²SCAN+rVV10": -0.09, "optB88-vdW": 0.08, "RPBE": 0.33, "range": "0.42 eV, 336% of their mean size (0.17 eV without RPBE)", "signs": "differ"}, "rates": {"about": "By transition-state theory, at kT/h over the highest in free energy of the top and the two sides, with no tunnelling, diffusion or count of equivalent paths. Where two fragments meet, a constant is per site, and is to be multiplied by both coverages. The adsorbate's atoms vibrate harmonically on a rigid slab, with imaginary modes and those under 50 cm⁻¹ raised to that, which understates the entropy of what is loosely bound.", "°C": [200, 300, 400], "forward": {"rev-vdW-DF2_zero_point_change_to_the_top_eV": -0.14, "rev-vdW-DF2_prefactor_over_the_top_at_300_°C_per_s": "6.2e+11", "log10_rate_constant_per_s": {"rev-vdW-DF2": [7.1, 8.0, 8.6], "r²SCAN+rVV10": [7.5, 8.3, 8.8], "optB88-vdW": [6.1, 7.1, 7.8], "RPBE": [4.2, 5.5, 6.5], "range": [3.3, 2.8, 2.3], "range_without_RPBE": [1.4, 1.2, 1.0]}}, "backward": {"rev-vdW-DF2_zero_point_change_to_the_top_eV": -0.01, "rev-vdW-DF2_prefactor_over_the_top_at_300_°C_per_s": "1.4e+13", "log10_rate_constant_per_s": {"rev-vdW-DF2": [7.1, 8.2, 9.0], "r²SCAN+rVV10": [6.4, 7.7, 8.5], "optB88-vdW": [6.9, 8.0, 8.8], "RPBE": [7.6, 8.6, 9.3], "range": [1.2, 0.9, 0.8], "range_without_RPBE": [0.7, 0.5, 0.5]}}, "from_the_gas": {"about": "Of an ideal gas that is trapped at every collision, and then either leaves or takes this step, on 15 sites a nm².", "collisions_per_site_and_s_at_10_Pa": [15000.0, 13000.0, 12000.0], "log10_chance_per_collision": {"rev-vdW-DF2": [-4.1, -3.7, -3.3], "r²SCAN+rVV10": [-2.6, -2.4, -2.2], "optB88-vdW": [-4.6, -4.0, -3.6], "RPBE": [-12.5, -10.6, -9.2], "range": [9.9, 8.2, 7.0], "range_without_RPBE": [2.0, 1.6, 1.4]}}}, "in_rev-vdW-DF2": {"apart": {"C2H6*": "no bond to the slab", "C2H5*": "C to 1 Rh", "H*": "H to 3 Rh"}, "along_the_path": {"before": {"eV_against_the_top_on_the_structures_mesh": -0.56, "parting_C5–H7_Å": 1.12, "bonded": "no bond to the slab"}, "top": {"eV_against_the_top_on_the_structures_mesh": 0.0, "parting_C5–H7_Å": 1.55, "bonded": "C to 1 Rh; H to 1 Rh"}, "after": {"eV_against_the_top_on_the_structures_mesh": -0.46, "parting_C5–H7_Å": 2.56, "bonded": "C to 1 Rh; H to 3 Rh"}}, "at_the_top": {"bonds_to_the_slab_Å": {"C5–Rh(s)": [2.24], "H7–Rh(s)": [1.65]}, "own_bonds_Å": {"C1–H2": 1.1, "C1–H3": 1.1, "C1–H4": 1.1, "C1–C5": 1.51, "C5–H6": 1.1, "C5–H8": 1.1}, "bader_charge_e": 0.01, "bader_charges_e": {"C1": 0.03, "H2": 0.0, "H3": -0.0, "H4": 0.01, "C5": -0.12, "H6": 0.04, "H7": 0.01, "H8": 0.03}, "work_function_eV": {"clean": 5.43, "with_it": 4.89}, "d_band_centre_of_the_bonded_atoms_when_clean_eV": -1.77, "largest_move_of_a_slab_atom_Å": 0.15, "wavenumbers_cm-1": "887i 44 65 114 148 242 345 437 666 877 945 1021 1133 1197 1349 1393 1411 1415 1713 2887 2938 2944 2965 2985", "structure_Å": "C1 0.00 0.00 3.00; H2 0.05 -1.09 2.85; H3 0.92 0.44 2.56; H4 0.02 0.20 4.08; C5 -1.25 0.60 2.39; H6 -1.25 1.70 2.39; H7 -1.80 -0.40 1.34; H8 -2.16 0.28 2.92; Rh(s) -1.24 0.60 0.15"}}, "notes": ["In RPBE the reactant lies above the free molecule at this structure, so that method's rates here mean little.", "No barrier was sought between the gas and its adsorbed state."], "run_times": ["a search for a fragment's poses with the learned potential PET-MAD (72 atoms): 104 s on 16 vCPUs (AMD EPYC).", "a search for a step's saddles with the learned potential PET-MAD (72 atoms): 685 s on 16 vCPUs (AMD EPYC).", "rev-vdW-DF2 search for a saddle and its ends in our DFT code, with the learned potential PET-MAD choosing the steps (72 atoms): 554 s on 16 vCPUs (AMD EPYC).", "rev-vdW-DF2 relaxation of a slab in our DFT code (64 atoms): 27 s on 16 vCPUs (AMD EPYC).", "rev-vdW-DF2 single point on a slab in our DFT code, with a search for lower electronic states, 3 runs (64 to 72 atoms): 18 to 247 s each on 16 vCPUs (AMD EPYC).", "r²SCAN+rVV10 single point on a slab in our DFT code, with a search for lower electronic states, 2 runs (64 to 72 atoms): 101 to 212 s each on 16 vCPUs (AMD EPYC).", "optB88-vdW single point on a slab in our DFT code, with a search for lower electronic states, 2 runs (64 to 72 atoms): 40 to 47 s each on 16 vCPUs (AMD EPYC).", "RPBE single point on a slab in our DFT code, with a search for lower electronic states, 2 runs (64 to 72 atoms): 29 to 41 s each on 16 vCPUs (AMD EPYC).", "searches for saddles and their ends with a learned potential, and not DFT (72 atoms): 13 s on one shared H100.", "rev-vdW-DF2 force constants of an adsorbate by finite differences in our DFT code, 2 runs (72 atoms): 332 to 381 s each on 16 vCPUs (AMD EPYC)."]}